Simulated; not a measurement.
{"formula": "InAl3As4", "space_group": "P-43m", "property": "self-trapping of a carrier as a small polaron", "of": {"carrier": "hole"}, "method": {"name": "r²SCAN supercell at one k-point, searched from several distortions in PBEsol, with the carrier's self-interaction avoided by taking its energy from an orbital of the distorted, neutral cell and its forces from a run with a twentieth of it", "program": "VASP 6.6.1, with our DFT code for the permittivities", "known_error": "In 34 cases in oxides and halides, of which only three were free holes, it agreed with measurement on whether a carrier traps itself."}, "notes": ["A starting distortion around a single atom was calculated for As and In, and for no other element.", "The remaining notes are on the crystal's structure and ground state.", "The gap in r²SCAN is typically 20 to 30% too narrow, by our tests."], "values": {"trapping_energy_eV": 0.0}, "structure": {"cell": {"a": 5.78}, "sites": [["In", "1a", 0, 0, 0], ["Al", "3c", 0, 0.5, 0.5], ["As", "4e", 0.2606, 0.2606, 0.2606]], "relaxed_in": "r²SCAN", "starting_structure": "an ordered model of a disordered alloy, made by putting other elements into a structure from the Materials Project or the Crystallography Open Database and relaxing it with the learned potential PET-OMat"}, "ground_state": {"method": "r²SCAN", "program": "our DFT code", "energy_above_hull_meV_per_atom": 11, "magnetic_order": "none"}, "notes_on_the_results": {"notes": ["The supercell has 48 atoms, and its images lie 10.0 Å apart. In that cell, at one mean-value k-point, away from Γ, VASP relaxed two starting distortions with PBEsol, in which none bound the hole, and then the likeliest of them with r²SCAN. In r²SCAN, at that k-point, the undistorted cell's highest filled orbital is 79% on As, 13% on In and 8% on Al, counting only what lies within spheres about the atoms.", "No self-trapped hole was found. From the likeliest starting structure it spread too far to count as localised in both functionals, even when the forces that it exerts on the atoms were artificially increased. So the trapping energy is given as 0. A large polaron, wider than the cell, isn't ruled out."]}, "run_times": {"this_property": ["Our DFT code, r²SCAN single point (8 atoms, 54 k-points): 5 s on 4 vCPUs (AMD EPYC).", "Our DFT code, r²SCAN DFPT Γ-point phonons, permittivity and Born charges with their ground state (8 atoms, 5×5×5 k-mesh, further k-points of its own for the field's response): 29 s on 16 vCPUs (AMD EPYC)."]}}